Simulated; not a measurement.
{"formula": "Y2FeRuO7", "space_group": "Imma", "property": "electric field gradients and quadrupole couplings", "method": {"name": "r²SCAN+U (U = 2.5 eV on Fe)", "program": "dft", "known_error": "In our tests on 74 crystals, none a known magnet or with a U, 83 quadrupole couplings lay typically 10% from the measured ones, but small ones can be far off, and in four salts with nearly degenerate d orbitals Fe's Mössbauer splittings were mostly 1.6 to 3 times too large."}, "notes": ["The gradients are for atoms at rest. Vzz is the tensor's principal value of largest size. A coupling is the size of eQVzz/h, for the isotope's tabulated quadrupole moment Q (Stone, IAEA, INDC(NDS)-0833, 2021). A site's number counts its element's sites in the structure's order.", "The gradients are those of the magnetic state, whose order, uneven filling of the orbitals or slight distortion can give a site a gradient or an asymmetry that the structure's symmetry forbids. Where it makes a site's atoms differ, the largest is given. An NQR line leaves out the hyperfine field of that order, which would split it.", "The remaining notes are on the crystal's structure and ground state.", "r²SCAN+U can choose the wrong magnetic order, or give one to a crystal that really has none."], "caution": "Some of these results are doubtful; see the notes after them.", "values": {"sites": {"Y1": {"Vzz_1e21_V_per_m2": -10.5, "asymmetry": 0.64}, "Y2": {"Vzz_1e21_V_per_m2": -14.3, "asymmetry": 0.17}, "Fe": {"Vzz_1e21_V_per_m2": 5.22, "asymmetry": 0.86}, "Ru": {"Vzz_1e21_V_per_m2": 9.36, "asymmetry": 0.54, "isotope": "101Ru", "quadrupole_coupling_size_MHz": 104, "highest_NQR_line_MHz": 29.7}, "O1": {"Vzz_1e21_V_per_m2": 0.37, "asymmetry": 0.06, "Vzz_axis": "along b", "isotope": "17O", "quadrupole_coupling_size_MHz": 0.231, "highest_NQR_line_MHz": 0.069}, "O2": {"Vzz_1e21_V_per_m2": 7.45, "asymmetry": 0.9, "Vzz_axis": "along b", "isotope": "17O", "quadrupole_coupling_size_MHz": 4.61, "highest_NQR_line_MHz": 1.24}, "O3": {"Vzz_1e21_V_per_m2": -3.12, "asymmetry": 0.67, "Vzz_axis": "along b", "isotope": "17O", "quadrupole_coupling_size_MHz": 1.93, "highest_NQR_line_MHz": 0.54}, "O4": {"Vzz_1e21_V_per_m2": -4.79, "asymmetry": 0.89, "Vzz_axis": "at 89° to its shortest bond (to Ru)", "isotope": "17O", "quadrupole_coupling_size_MHz": 2.97, "highest_NQR_line_MHz": 0.798}}}, "structure": {"cell": {"a": 7.118, "b": 7.208, "c": 10.143}, "sites": [["Y", "4a", 0, 0, 0], ["Y", "4c", 0.25, 0.25, 0.25], ["Fe", "4d", 0.25, 0.25, 0.75], ["Ru", "4b", 0, 0, 0.5], ["O", "4e", 0, 0.25, 0.1264], ["O", "4e", 0, 0.25, 0.4199], ["O", "4e", 0, 0.25, 0.84], ["O", "16j", 0.2019, 0.0368, 0.625]], "relaxed_in": "r²SCAN+U (U = 2.5 eV on Fe)", "starting_structure": "a guess, made by putting other elements into another crystal's structure, and relaxing or resizing it with learned potentials"}, "ground_state": {"method": "r²SCAN+U", "program": "dft", "energy_above_hull_meV_per_atom": 0, "magnetic_order": "ferrimagnetic"}, "notes_on_the_results": {"notes": ["By Löwdin's projections, O2's p orbital along the axis of Vzz holds 1.52 electrons, and the two across it 1.72 each on average; O3's p orbital along the axis of Vzz holds 1.75 electrons, and the two across it 1.69 each on average; O4's p orbital along the axis of Vzz holds 1.74 electrons, and the two across it 1.63 each on average. These counts move charge from anions to cations, so they compare only between sites with like neighbours, and to about 0.03 electron. In our tests an imbalance of under 0.2 electron followed the gradient poorly.", "At Y1, Y2, Fe and Ru, a coarser mesh of k-points may change the gradient by up to a quarter, or by 0.04 × 10²¹ V/m² where it is small.", "Where the asymmetry is near 1, Vzz's sign and axis say little.", "The remaining notes are on the crystal's structure and ground state.", "The electrons with a U may settle in several states, and this is the lowest that a search found in this cell.", "The crystal comes out as a metal with its U, which suits insulators: a U favours moments, and an order of charges or orbitals that would open a gap can be missed.", "The ground state leaves out spin–orbit coupling, which is strong on Ru, and can change or remove the moments, and with them the order and any gap."]}, "run_times": {"this_property": ["r²SCAN+U single point with electric field gradients, 2 runs (22 atoms, spin-polarised): 43 s (7×7×7 k-mesh) and 61 s (9×9×9 k-mesh) on 16 vCPUs (AMD EPYC).", "r²SCAN+U single point (22 atoms, 7×7×7 k-mesh, spin-polarised): 67 s on 16 vCPUs (AMD EPYC).", "Together these used 46 vCPU-minutes."]}}